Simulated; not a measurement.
{"formula": "ScPd6Ag", "space_group": "P4/mmm", "property": "orbital make-up of the electronic states", "method": {"name": "r²SCAN, with Löwdin's projections of the states", "program": "our DFT code", "known_error": "In our tests on 61 crystals, our DFT code and VASP agreed within 0.05 eV on a centre and 1 point on a share nine times in ten, but another choice of orbitals often changes a share by 10 to 60% of itself, and typically moves a centre by 0.1 eV, or by 0.3 for an early metal's d and 0.7 for a metal's p."}, "notes": ["Our DFT code projects the states on free atoms' orbitals, made orthogonal by Löwdin's method, and our own script averages over energy, so counts and shares are approximate.", "A shell's centre is the mean energy of the middle 80% of its filled states, over all its element's atoms, and its marks are the means around their 10% and 90% points. Its count includes its share of the bonds, so a formally empty shell has one too.", "Energies are from the Fermi level, and states are counted down to −12 eV, or −17 for Sc 3d. A shell may have gaps between its marks, so its centre is a mean and needn't be a level. Weight in a distant band can pull a mark far out, and the centre too.", "Densities of states are of both spins, and are converged to about 5%, except beside narrow peaks and in dips. Those at the Fermi level are averaged over about 0.1 eV, so beside a steep edge they take in its tail.", "The rest of the states lies in shells that aren't named, such as most elements' outer s, or in no orbital, as between the atoms. Most metals' empty p shells aren't projected on, so their neighbours' counts and shares take in part of that weight.", "The d shell of Sc is wide enough to take in part of the neighbours' states, so its weight in the filled states and at the Fermi level can be too high."], "values": {"filled_shells": {"Sc 3d": {"electrons_per_atom": 1.6, "centre_eV": -2.66, "lower_mark_eV": -4.5, "upper_mark_eV": -0.8}, "Pd 4d": {"electrons_per_atom": 9.4, "centre_eV": -2.49, "lower_mark_eV": -4.4, "upper_mark_eV": -0.7}, "Ag 4d": {"electrons_per_atom": 9.8, "centre_eV": -4.31, "lower_mark_eV": -5.2, "upper_mark_eV": -2.0}}, "states_at_the_fermi_level_per_eV_per_atom": 0.82, "mean_states_per_eV_per_atom_in_ranges_from_the_fermi_level": {"−1.5 to 0 eV": 1.46, "−0.3 to 0 eV": 1.09, "0 to 0.3 eV": 0.59, "0 to 1.5 eV": 0.3}, "shares_at_the_fermi_level_percent": {"Pd 4d": 80, "Sc 3d": 4, "Ag 4d": 2, "the rest": 15}, "states_at_the_fermi_level_per_eV_per_atom_of_its_element": {"Sc 3d": 0.26, "Pd 4d": 0.87, "Ag 4d": 0.1}}, "structure": {"cell": {"a": 3.959, "c": 7.963}, "sites": [["Sc", "1a", 0, 0, 0], ["Pd", "1c", 0.5, 0.5, 0], ["Pd", "1d", 0.5, 0.5, 0.5], ["Pd", "4i", 0, 0.5, 0.2476], ["Ag", "1b", 0, 0, 0.5]], "relaxed_in": "r²SCAN", "starting_structure": "a calculated one from the Alexandria database"}, "ground_state": {"method": "r²SCAN", "program": "our DFT code", "energy_above_hull_meV_per_atom": 24, "magnetic_order": "none"}, "notes_on_the_results": {"notes": ["Within 1.5 eV of the Fermi level the density of states, per eV and atom and averaged over about 0.1 eV, is highest (2.36) at −1.45 eV. Within 1.5 eV of the Fermi level it is lowest (0.11) at +1.40 eV."]}, "run_times": {"this_property": ["Our DFT code, r²SCAN single point with density of states (8 atoms, 405 k-points, 2,601-point k-mesh for the density of states): 13 s on 16 vCPUs (AMD EPYC)."]}}